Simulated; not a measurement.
{"subject": "Diffusion of one Bi adatom at a close-packed step of Rh(100)", "series": ["Adatoms at a close-packed step of Rh(100), in which the adatom changes", "Bi adatoms at a close-packed step of metals' fcc (100) faces, in which the substrate's metal changes"], "substrate": "The cell has Rh₈₀ and one adatom, in 10.69 × 12.25 Å at 84°, and is 23.4 Å high. It was cut from the fcc crystal (a = 3.780 Å in PBEsol), with close-packed rows along x, and its lowest 40 atoms are held. The slab is the vicinal (9 1 1) face, whose straight steps have no kinks and lie only four or five rows apart. The clean slab was relaxed in each semilocal method, also from one random shake, which found nothing lower by over 0.02 eV. No other reconstruction was tried, whatever the real face does.", "method": {"PBEsol": "Plane-wave PAW in the DFT code, with a cutoff of 420 eV (the middle of a smooth one), 3 × 3 k-points centred on Γ, Gaussian smearing of 0.15 eV extrapolated to zero, and a dipole correction. Sites and saddles were run without spin, unless a test of each found a lower magnetic state. Each site and saddle is converged to 0.03 eV/Å on DFT's own forces, and each saddle's DFT curvature along its path is negative or nearly zero, unless a doubt says otherwise. Forces had an SCF tolerance of 1e-6 eV an atom, which is looser than the default. Each energy had the default, and the program's search for lower electronic states. In a magnetic slab that search keeps the order of the slab's moments.", "r²SCAN+rVV10": "Converged in the same way at its own lattice constant (+0.2%), with a cutoff of 450 eV. Its points began at PBEsol's, and it had no search of its own for other sites or paths.", "RPBE": "Converged in the same way at its own lattice constant (+1.9%), with a cutoff of 420 eV. Its points began at PBEsol's, and it had no search of its own for other sites or paths.", "search": "The learned potential PET-MAD-S v1.6.0 and then PET-OMAD-S v1.0.0, corrected to this case's 40 PBEsol points, proposed the structures. From 23 unlike places it found 5 sites and traced 7 paths between sites, and 3 exchanges with one surface atom, of which DFT followed the lowest if it came within about 0.6 eV of the hops. Every energy here is DFT's, but which sites a saddle joins, and the stability of each point in other directions, rest on that corrected potential.", "left_out": "The energies have no zero-point or thermal part, and no spin–orbit coupling. The cell is neutral, and the surface has no defects but those named."}, "known_errors": ["Against 5 measured barriers along steps, r²SCAN+rVV10's median error is 35% (0.27 eV), and against 10 measured Ehrlich–Schwoebel barriers it is 0.15 eV (120% of their mean size), with 0.68 eV the worst. PBEsol's are 39% and 136%, and RPBE's 30% and 98%. Always guessing the median measured value would err by 18% and 0.05 eV (44%), so both miss our marks. It was noticed afterwards that one measured descent probably counts from a trap at the step's brink. Counted so, r²SCAN+rVV10's median error falls to 0.10 eV (85%), which still misses. Real steps have kinks, at which descent can be easier. On flat faces, mostly of metals, r²SCAN+rVV10's barriers have a median error of 26% against 87 measurements, which misses our mark of 20%.", "Against 26 measured adsorption energies of metal atoms, nearly all on metals, r²SCAN+rVV10's median error is 26% (0.53 eV; always guessing the measured median gives 15%), and it binds too strongly in 21. That misses our mark of 10%.", "A harder search from other starts, begun on another potential, was made for 7 random cases of this sort (1 slower one had not ended, and may do worse). It changed none of 27 barriers by over 0.03 eV, and 1 more had a value in only one of the searches. Rearranged structures are only met by chance, and it met one over 0.1 eV below the usual search's lowest in none of those cases.", "In 4 random cases at steps, one more layer with a finer k-mesh and more vacuum changed barriers by a mean of 0.02 eV (4% of their mean size) and at most 0.05 eV, and adsorption energies by a mean of 0.01 eV (1% or less of their mean size) and at most 0.01 eV. It changed one case's Ehrlich–Schwoebel barriers by more, from +0.09 to -0.06 eV by a hop, and from -0.07 to -0.16 by exchange. Wider terraces weren't tried. "], "meanings": "An adsorption energy is from the clean slab and the free atom, and is negative where the atom binds. The terrace's hop runs along the step, between the first and second rows behind the edge's own. A barrier for descending counts from the lowest site at the brink, or from the terrace's if the brink has none. An Ehrlich–Schwoebel barrier is the descent's saddle less that of the terrace's hop. In an exchange the adatom takes the place of an atom of the edge, and pushes it out to the step's foot. Exchange on the terrace and along the foot isn't covered, though on some (100) faces it is the terrace's easier move.", "doubts": ["Some of these results are doubtful; see the notes after them."], "energies_eV": {"barrier for hopping on the terrace": {"PBEsol": 0.892, "r²SCAN+rVV10": 0.897, "RPBE": 0.783}, "barrier for hopping along the step's foot": {"PBEsol": 0.504, "r²SCAN+rVV10": 0.522, "RPBE": 0.448}, "barrier for descending by a hop": {"PBEsol": 1.299, "r²SCAN+rVV10": 1.322, "RPBE": 1.099}, "Ehrlich–Schwoebel barrier, by a hop": {"PBEsol": 0.466, "r²SCAN+rVV10": 0.507, "RPBE": 0.372}, "barrier for descending by exchange": {"PBEsol": 1.611, "r²SCAN+rVV10": 1.514, "RPBE": 1.378}, "Ehrlich–Schwoebel barrier, by exchange": {"PBEsol": 0.778, "r²SCAN+rVV10": 0.699, "RPBE": 0.651}, "energy at the step's foot, from the terrace": {"PBEsol": -0.22, "r²SCAN+rVV10": -0.202, "RPBE": -0.124}, "adsorption energy at the step's foot": {"PBEsol": -5.57, "r²SCAN+rVV10": -5.285, "RPBE": -4.37}}, "agreement_between_methods": ["The barrier for hopping along the step's foot spans 0.074 eV among these 3 methods, or 15% of their mean size.", "The adsorption energy at the step's foot spans 1.200 eV among these 3 methods, or 24% of their mean size.", "Of descent by a hop and descent by exchange, descent by a hop is lower in PBEsol, r²SCAN+rVV10 and RPBE.", "They agree on the sign of each energy that more than one of them gives."], "rates_per_second": {"about": "At 25, 100, 250 and 400 °C, for crossing one copy of that saddle from the site that its barrier counts from, by transition-state theory with no tunnelling or recrossing. Every method takes PBEsol's prefactors, which treat the adatom alone, on a held slab, as a quantum harmonic oscillator. The prefactors haven't been checked against measurements, and an error of 0.1 eV in a barrier changes a rate 49-fold at 25 °C and 5.6-fold at 400 °C.", "hopping on the terrace": {"prefactor": "1.8e12, 1.8e12, 1.8e12, 1.8e12 (from vibrations of 2.1, 2.1 and 3.7 THz at the site, and 2.2 and 4.1 THz across the saddle)", "PBEsol": "1.5e-3, 1.7e0, 4.7e3, 3.9e5", "r²SCAN+rVV10": "1.3e-3, 1.4e0, 4.2e3, 3.5e5", "RPBE": "1.1e-1, 4.9e1, 5.3e4, 2.5e6", "fastest_over_slowest": "85, 35, 13, 7.1"}, "hopping along the step's foot": {"prefactor": "2.2e12, 2.2e12, 2.2e12, 2.2e12 (from vibrations of 1.9, 2.5 and 3.3 THz at the site, and 2.0 and 3.6 THz across the saddle)", "PBEsol": "6.6e3, 3.4e5, 3.0e7, 3.7e8", "r²SCAN+rVV10": "3.3e3, 1.9e5, 2.0e7, 2.7e8", "RPBE": "5.8e4, 1.9e6, 1.1e8, 9.6e8", "fastest_over_slowest": "18, 10, 5.2, 3.6"}, "descending by a hop": {"prefactor": "1.8e12, 1.8e12, 1.8e12, 1.8e12 (from vibrations of 2.1, 2.1 and 3.7 THz at the site, and 2.2 and 4.1 THz across the saddle)", "PBEsol": "2.0e-10, 5.2e-6, 5.6e-1, 3.5e2", "r²SCAN+rVV10": "8.3e-11, 2.6e-6, 3.4e-1, 2.3e2", "RPBE": "4.9e-7, 2.6e-3, 4.8e1, 1.1e4", "fastest_over_slowest": "5.9e3, 1.0e3, 1.4e2, 47"}, "descending by exchange": {"prefactor": "1.8e12, 1.8e12, 1.8e12, 1.8e12 (assumed to be that for hopping on the terrace, so these rates may be tenfold off or more)", "PBEsol": "1.1e-15, 3.2e-10, 5.6e-4, 1.6e0", "r²SCAN+rVV10": "4.7e-14, 6.6e-9, 4.8e-3, 8.5e0", "RPBE": "9.4e-12, 4.5e-7, 9.8e-2, 8.9e1", "fastest_over_slowest": "8.7e3, 1.4e3, 1.8e2, 56"}}, "sites_and_saddles_in_PBEsol": {"terrace site": {"nearest_neighbours_A": "2 Rh at 2.71, 2 Rh at 2.72", "distance_beyond_the_edge's_row_A": -3.95, "height_over_the_edge's_row_A": 2.0, "most_displaced_atom_of_the_slab": "Rh, by 0.05 Å", "adatom's_Bader_charge_e": 0.44, "adatom's_Hirshfeld_moment_muB": 0.0, "change_in_the_work_function_eV": -0.26, "atoms_around_the_adatom_A": "Bi 0.00 0.00 0.00; Rh 1.36 -1.06 -2.09; Rh -1.36 -1.06 -2.09; Rh 1.36 1.63 -1.70; Rh -1.36 1.63 -1.70; Rh 0.00 0.54 -3.71"}, "saddle on the terrace": {"energy_over_the_terrace_site_eV": 0.892, "nearest_neighbours_A": "2 Rh at 2.57", "distance_beyond_the_edge's_row_A": -3.94, "height_over_the_edge's_row_A": 2.22, "most_displaced_atom_of_the_slab": "Rh, by 0.06 Å", "adatom's_Bader_charge_e": 0.45, "adatom's_Hirshfeld_moment_muB": 0.0, "change_in_the_work_function_eV": -0.34, "adatom's_rough_share_of_the_motion_along_the_path": 0.97, "atoms_around_the_adatom_A": "Bi 0.00 0.00 0.00; Rh 0.00 1.68 -1.94; Rh 0.00 -1.05 -2.34; Rh 2.67 1.63 -1.92; Rh -2.67 1.63 -1.92; Rh 2.67 -1.01 -2.31; Rh -2.67 -1.01 -2.31; Rh 1.34 0.57 -3.93; Rh -1.34 0.57 -3.93"}, "site at the brink": {"energy_over_the_terrace_site_eV": 0.06, "nearest_neighbours_A": "2 Rh at 2.71, 2 Rh at 2.73", "distance_beyond_the_edge's_row_A": -1.28, "height_over_the_edge's_row_A": 1.98, "most_displaced_atom_of_the_slab": "Rh, by 0.04 Å", "adatom's_Bader_charge_e": 0.41, "adatom's_Hirshfeld_moment_muB": 0.0, "change_in_the_work_function_eV": -0.24, "atoms_around_the_adatom_A": "Bi 0.00 0.00 0.00; Rh 1.36 -1.06 -2.09; Rh -1.36 -1.06 -2.09; Rh 1.35 1.61 -1.75; Rh -1.35 1.61 -1.75; Rh 0.00 0.55 -3.72"}, "saddle of the descent by a hop": {"energy_over_the_terrace_site_eV": 1.358, "nearest_neighbours_A": "2 Rh at 2.56", "distance_beyond_the_edge's_row_A": 0.84, "height_over_the_edge's_row_A": 2.04, "most_displaced_atom_of_the_slab": "Rh, by 0.05 Å", "adatom's_Bader_charge_e": 0.41, "adatom's_Hirshfeld_moment_muB": 0.0, "change_in_the_work_function_eV": -0.35, "adatom's_rough_share_of_the_motion_along_the_path": 0.99, "atoms_around_the_adatom_A": "Bi 0.00 0.00 0.00; Rh 1.36 -0.49 -2.11; Rh -1.36 -0.49 -2.11; Rh 0.00 1.17 -3.62; Rh 1.35 -3.12 -2.50; Rh -1.35 -3.12 -2.50"}, "saddle of the descent by exchange": {"energy_over_the_terrace_site_eV": 1.67, "nearest_neighbours_A": "1 Rh at 2.59, 1 Rh at 2.62, 1 Rh at 2.71", "distance_beyond_the_edge's_row_A": -0.69, "height_over_the_edge's_row_A": 1.51, "most_displaced_atom_of_the_slab": "Rh, by 1.55 Å, with its neighbours 1 Rh at 2.44, 1 Rh at 2.47, 1 Bi at 2.62, 1 Rh at 2.92 Å", "adatom's_Bader_charge_e": 0.43, "adatom's_Hirshfeld_moment_muB": 0.0, "change_in_the_work_function_eV": -0.25, "adatom's_rough_share_of_the_motion_along_the_path": 0.48, "atoms_around_the_adatom_A": "Bi 0.00 0.00 0.00; Rh -0.60 -1.80 -1.76; Rh -0.60 2.38 -0.91; Rh 2.13 0.99 -1.35; Rh 2.09 -1.68 -1.72; Rh 0.75 -0.10 -3.31; Rh -3.12 0.98 -1.36; Rh -1.88 -0.11 -3.33; Rh 0.80 2.56 -2.94; Rh -3.24 -1.68 -1.75"}, "site at the step's foot": {"energy_over_the_terrace_site_eV": -0.22, "nearest_neighbours_A": "2 Rh at 2.75, 2 Rh at 2.78, 1 Rh at 2.80", "distance_beyond_the_edge's_row_A": 2.78, "height_over_the_edge's_row_A": 0.25, "most_displaced_atom_of_the_slab": "Rh, by 0.05 Å", "adatom's_Bader_charge_e": 0.48, "adatom's_Hirshfeld_moment_muB": 0.0, "change_in_the_work_function_eV": -0.2, "atoms_around_the_adatom_A": "Bi 0.00 0.00 0.00; Rh -1.35 1.58 -1.80; Rh 1.36 1.58 -1.80; Rh -1.37 -1.07 -2.16; Rh 1.37 -1.07 -2.16; Rh 0.00 -2.73 -0.63; Rh 0.00 0.53 -3.83; Rh -2.70 -2.72 -0.66; Rh 2.70 -2.73 -0.66"}, "saddle along the step's foot": {"energy_over_the_terrace_site_eV": 0.284, "nearest_neighbours_A": "1 Rh at 2.62, 1 Rh at 2.78, 1 Rh at 2.82, 1 Rh at 2.83", "distance_beyond_the_edge's_row_A": 2.47, "height_over_the_edge's_row_A": 0.55, "most_displaced_atom_of_the_slab": "Rh, by 0.13 Å", "adatom's_Bader_charge_e": 0.47, "adatom's_Hirshfeld_moment_muB": 0.0, "change_in_the_work_function_eV": -0.19, "adatom's_rough_share_of_the_motion_along_the_path": 0.97, "atoms_around_the_adatom_A": "Bi 0.00 0.00 0.00; Rh 0.02 -0.74 -2.52; Rh 0.02 1.90 -2.02; Rh -1.33 -2.32 -0.88; Rh 1.37 -2.31 -0.88; Rh -2.68 -0.69 -2.40; Rh 2.72 -0.69 -2.40; Rh -2.66 1.91 -2.07; Rh 2.70 1.91 -2.07"}}, "clean_surface": {"work_function_eV": {"PBEsol": 5.1, "r²SCAN+rVV10": 5.05, "RPBE": 4.79}, "largest_Hirshfeld_moment_of_an_atom_muB": {"PBEsol": 0.0, "r²SCAN+rVV10": 0.63, "RPBE": 0.0}}, "free_atom": {"moment_muB": {"PBEsol": 3.0, "r²SCAN+rVV10": 3.0, "RPBE": 3.0}}, "notes_on_the_results": {"doubts": ["For the terrace site, saddle on the terrace, site at the brink, saddle of the descent by a hop, saddle of the descent by exchange, site at the step's foot, saddle along the step's foot and clean slab, the program warned in r²SCAN+rVV10 that it couldn't confirm the electronic state as the lowest.", "The clean slab is magnetic in r²SCAN+rVV10 (up to 0.63 μB on an atom), but not in PBEsol and RPBE. That magnetism may be an error of the functional, which its values then carry."]}, "run_times": ["r²SCAN+rVV10 relaxation of a bulk metal in the DFT code (1 atoms): 9 s on 8 vCPUs (AMD EPYC).", "r²SCAN+rVV10 relaxation of a clean slab (80 atoms): 2,379 s on 16 vCPUs (AMD EPYC).", "PBEsol relaxation of a bulk metal in the DFT code (1 atoms): 8 s on 8 vCPUs (AMD EPYC).", "PBEsol relaxation of a clean slab, 2 runs (80 atoms): 96 to 329 s each on 16 vCPUs (AMD EPYC).", "search for sites and paths on the learned potential PET-MAD-S v1.6.0 (81 atoms): 335 s on 8 vCPUs (Intel Xeon).", "PBEsol single points that steer the search in the DFT code, 4 runs (81 atoms): 13 to 19 s each on one H100.", "search for sites and paths on the learned potential PET-OMAD-S v1.0.0, corrected to the DFT points so far, 2 runs (81 atoms): 338 to 464 s each on 8 vCPUs (AMD EPYC).", "PBEsol points that settle a minimum, and its search for lower states, in the DFT code, 3 runs (81 atoms): 30 to 34 s each on one H100.", "PBEsol points that settle a saddle, and its search for lower states, in the DFT code, 4 runs (81 atoms): 36 to 63 s each on one H100.", "PBEsol single point of a clean slab, with the search for lower states, in the DFT code (80 atoms): 294 s on 16 vCPUs (AMD EPYC).", "PBEsol states of a free atom in the DFT code (1 atoms): 13 s on 8 vCPUs (AMD EPYC).", "PBEsol single points for the adatom's vibrations in the DFT code, 6 runs (81 atoms): 20 to 23 s each on one H100.", "r²SCAN+rVV10 single point of a clean slab, with the search for lower states, in the DFT code (80 atoms): 3,438 s on 16 vCPUs (AMD EPYC).", "r²SCAN+rVV10 states of a free atom in the DFT code (1 atoms): 44 s on 8 vCPUs (AMD EPYC).", "r²SCAN+rVV10 points that settle a minimum, and its search for lower states, in the DFT code, 3 runs (81 atoms): 71 to 179 s each on one H100.", "r²SCAN+rVV10 points that settle a saddle, and its search for lower states, in the DFT code, 4 runs (81 atoms): 151 to 195 s each on one H100.", "RPBE relaxation of a bulk metal in the DFT code (1 atoms): 8 s on 8 vCPUs (AMD EPYC).", "RPBE relaxation of a clean slab, 2 runs (80 atoms): 199 to 441 s each on 16 vCPUs (AMD EPYC).", "RPBE single point of a clean slab, with the search for lower states, in the DFT code (80 atoms): 369 s on 16 vCPUs (AMD EPYC).", "RPBE states of a free atom in the DFT code (1 atoms): 14 s on 8 vCPUs (AMD EPYC).", "RPBE points that settle a minimum, and its search for lower states, in the DFT code, 3 runs (81 atoms): 30 to 41 s each on one H100.", "RPBE points that settle a saddle, and its search for lower states, in the DFT code, 4 runs (81 atoms): 32 to 50 s each on one H100."]}